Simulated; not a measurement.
{"formula": "HfTiPd4", "space_group": "C2/m", "property": "plasma frequency and Fermi velocity", "method": {"name": "r²SCAN", "program": "The DFT code and BoltzTraP2 26.3.1", "known_error": "In our tests on 28 metals, its plasma frequencies missed the measured ones by 13% in the median and were mostly too high, most of all in the magnets Fe and FeSn, at 1.7 and 2.6 times the measured."}, "notes": ["BoltzTraP2 interpolated the bands from 1593 irreducible k-points. The sums over the Fermi surface are at 300 K, without spin–orbit coupling. The plasma frequency is Drude's, unscreened. All electrons are taken to have one mean free path λ, which isn't calculated. Correlations that make electrons heavier are left out."], "values": {"plasma_frequency_eV": 4.36, "rms_fermi_velocity_1e5_m_per_s": 4.9, "resistivity_times_mean_free_path_1e-16_ohm_m2": 13.8, "lowest_plasma_frequency_eV": 3.69, "highest_plasma_frequency_eV": 4.97, "resistivity_times_mean_free_path_along_best_axis_1e-16_ohm_m2": 10.2, "resistivity_times_mean_free_path_along_worst_axis_1e-16_ohm_m2": 19.8}, "structure": {"cell": {"a": 9.236, "b": 3.463, "c": 6.391, "beta": 110.06}, "sites": [["Hf", "2a", 0, 0, 0], ["Ti", "2c", 0, 0, 0.5], ["Pd", "4i", 0.3375, 0, 0.1796], ["Pd", "4i", 0.3432, 0, 0.6606]], "relaxed_in": "r²SCAN", "starting_structure": "a calculated one from the Alexandria database"}, "ground_state": {"method": "r²SCAN", "program": "dft", "energy_above_hull_meV_per_atom": 44, "magnetic_order": "none"}, "notes_on_the_results": {"notes": ["The plasma frequency is 4.97 eV along b, 4.32 at 8° from the normal to the ab plane and 3.69 at 8° from a, with a root mean square of 4.36. On their own k-mesh, these sums have 0.48 states per eV and atom at the Fermi level.", "The resistivity times λ is 10.2 × 10⁻¹⁶ Ω m² along b, 14.4 at 9° from c and 19.8 at 9° from the normal to the bc plane, with a harmonic mean of 13.8."]}, "run_times": {"this_property": ["r²SCAN single point with band energies (6 atoms, 480 k-points, bands at 216 k-points): 20 s on 4 vCPUs (AMD EPYC).", "r²SCAN single point with band energies, 5 runs (6 atoms, 480 k-points): from 10 s (bands at 573 k-points) to 15 s (bands at 797 k-points) on 16 vCPUs (AMD EPYC), summing to 61 s.", "BoltzTraP2, band interpolation and Boltzmann transport, 3 runs (6 atoms, 4 bands): from 6 s (216 irreducible k-points) to 19 s (1,593 irreducible k-points) on 4 vCPUs (AMD EPYC), summing to 33 s.", "Together these used 20 vCPU-minutes."]}}